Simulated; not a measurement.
{"formula": "Rb2Zr(IO3)6", "space_group": "R-3", "property": "phonon spectrum", "method": {"name": "harmonic phonons by finite displacements in r²SCAN", "program": "The DFT code for the forces and phonopy 4.13 for the interpolation, with our own scripts for the force constants and sums", "known_error": "In our tests of r²SCAN on insulators without moments, the highest optical frequency at Γ, without any longitudinal shift, was typically 1.3% from the measured one (91 crystals) and the entropy at 298 K 1.2% (62), with nine in ten within about 6 and 4%, but one soft polar mode was 30% too low."}, "notes": ["The force constants are from frozen waves at 4 distinct wavevectors, on a superlattice that is at least 15 Å across.", "The LO–TO splitting is from Born charges and ε∞ found by perturbation theory with r²SCAN.", "The sums over the modes are given whether or not the crystal survives to each temperature, and leave out anharmonicity and thermal expansion.", "An instability between the calculated wavevectors could be missed, as could a weak one to a uniform strain.", "The Debye temperature is that of a Debye spectrum with the same mean frequency, and can lie far from the usual one, which rests on the sound waves.", "The dispersion's lines are in the reciprocal axes of the conventional cell, and run from Γ up to the wave that doubles the primitive cell. A point with * is interpolated, which is least sure for the lowest branches, and can make a real mode imaginary. At ζ = 0 the longitudinal modes have their shift for that direction.", "Wavevectors q are in the reciprocal axes of the conventional cell.", "The values leave out spin–orbit coupling.", "The remaining notes are on the crystal's structure and ground state.", "The gap in r²SCAN is typically 20 to 30% too narrow, by our tests."], "structure": {"cell": {"a": 11.63, "c": 11.599}, "sites": [["Rb", "6c", 0, 0, 0.3335], ["Zr", "3a", 0, 0, 0], ["I", "18f", 0.0137, 0.3954, 0.7807], ["O", "18f", 0.0434, 0.5781, 0.3564], ["O", "18f", 0.0463, 0.1586, 0.1104], ["O", "18f", 0.0681, 0.5478, 0.122]], "relaxed_in": "r²SCAN", "starting_structure": "a measured one from the Crystallography Open Database"}, "values": {"has_imaginary_modes": false, "highest_frequency_cm-1": 865, "optical_frequencies_at_gamma_cm-1": [52, 57, 61, 61, 68, 68, 79, 79, 83, 86, 91, 94, 96, 96, 100, 100, 102, 102, 114, 114, 115, 126, 133, 137, 155, 155, 166, 166, 173, 173, 178, 188, 204, 204, 212, 212, 239, 251, 251, 267, 280, 280, 310, 313, 313, 320, 320, 339, 352, 358, 358, 358, 358, 379, 400, 400, 403, 403, 413, 419, 662, 662, 680, 680, 682, 736, 736, 759, 759, 764, 764, 767, 798, 798, 810, 826, 826, 861], "frequencies_at_zone_boundary_cm-1": {"q = (1/2, 0, 1/2)": [38, 39, 45, 50, 60, 60, 61, 68, 68, 70, 75, 79, 82, 84, 86, 91, 94, 102, 102, 106, 110, 110, 123, 125, 125, 133, 146, 147, 148, 159, 168, 173, 183, 184, 193, 204, 204, 210, 223, 241, 242, 253, 261, 276, 280, 310, 313, 319, 327, 329, 337, 352, 355, 360, 367, 372, 373, 400, 402, 407, 410, 419, 421, 640, 676, 681, 696, 697, 747, 748, 749, 767, 767, 772, 792, 802, 808, 812, 825, 828, 862], "q = (0, 0, 3/2)": [42, 42, 52, 60, 60, 61, 61, 67, 72, 72, 72, 73, 73, 81, 94, 94, 94, 94, 100, 108, 110, 112, 119, 119, 121, 121, 145, 145, 148, 154, 175, 178, 178, 191, 195, 201, 201, 205, 205, 242, 242, 247, 255, 272, 272, 327, 327, 328, 328, 329, 329, 345, 367, 367, 375, 375, 379, 395, 395, 407, 414, 414, 418, 641, 641, 694, 694, 712, 749, 749, 756, 756, 763, 783, 802, 802, 807, 816, 816, 819, 862], "q = (0, 1/2, 1)": [43, 45, 47, 54, 55, 58, 64, 67, 71, 72, 74, 76, 85, 86, 87, 92, 97, 98, 100, 106, 108, 110, 118, 122, 128, 129, 131, 144, 149, 157, 171, 178, 185, 187, 195, 202, 204, 208, 214, 228, 250, 256, 261, 267, 274, 313, 317, 319, 328, 335, 338, 346, 360, 361, 374, 374, 378, 390, 408, 410, 413, 416, 420, 635, 670, 679, 703, 704, 737, 740, 761, 766, 770, 771, 797, 798, 807, 815, 818, 828, 863]}, "dispersion_cm-1": {"(ζ, 0, 0)": {"ζ = 0": [0, 0, 0, 52, 57, 61, 61, 68, 76, 79, 79, 83, 86, 91, 95, 96, 100, 100, 102, 102, 105, 114, 114, 115, 126, 133, 137, 155, 166, 166, 168, 173, 177, 178, 188, 204, 204, 212, 217, 239, 251, 251, 267, 280, 297, 310, 313, 313, 320, 329, 339, 352, 358, 358, 358, 377, 379, 400, 403, 403, 413, 414, 419, 662, 680, 680, 682, 736, 736, 743, 759, 764, 764, 767, 782, 798, 810, 811, 826, 826, 861], "ζ = 3/4*": [38, 46, 49, 51, 57, 58, 64, 67, 68, 71, 75, 77, 81, 84, 91, 92, 97, 97, 100, 103, 108, 112, 119, 120, 128, 134, 136, 144, 151, 154, 164, 178, 186, 188, 193, 201, 203, 209, 214, 238, 241, 252, 263, 269, 275, 314, 321, 323, 327, 329, 338, 348, 356, 359, 375, 376, 378, 396, 399, 411, 414, 416, 422, 641, 655, 690, 697, 706, 737, 740, 760, 766, 768, 772, 794, 802, 807, 814, 821, 825, 864], "ζ = 3/2": [43, 45, 47, 54, 55, 58, 64, 67, 71, 72, 74, 76, 85, 86, 87, 92, 97, 98, 100, 106, 108, 110, 118, 122, 128, 129, 131, 144, 149, 157, 171, 178, 185, 187, 195, 202, 204, 208, 214, 228, 250, 256, 261, 267, 274, 313, 317, 319, 328, 335, 338, 346, 360, 361, 374, 374, 378, 390, 408, 410, 413, 416, 420, 635, 670, 679, 703, 704, 737, 740, 761, 766, 770, 771, 797, 798, 807, 815, 818, 828, 863]}, "(ζ, ζ, 0)": {"ζ = 0": [0, 0, 0, 52, 57, 61, 61, 68, 76, 79, 79, 83, 86, 91, 95, 96, 100, 100, 102, 102, 105, 114, 114, 115, 126, 133, 137, 155, 166, 166, 168, 173, 177, 178, 188, 204, 204, 212, 217, 239, 251, 251, 267, 280, 297, 310, 313, 313, 320, 329, 339, 352, 358, 358, 358, 377, 379, 400, 403, 403, 413, 414, 419, 662, 680, 680, 682, 736, 736, 743, 759, 764, 764, 767, 782, 798, 810, 811, 826, 826, 861], "ζ = 1/3*": [31, 37, 50, 52, 57, 60, 63, 68, 70, 72, 74, 79, 82, 85, 88, 94, 95, 100, 101, 106, 107, 112, 118, 123, 127, 130, 135, 145, 150, 159, 165, 182, 184, 187, 188, 201, 205, 213, 221, 232, 243, 252, 266, 273, 275, 312, 317, 319, 327, 332, 337, 350, 359, 360, 371, 375, 378, 392, 407, 408, 414, 416, 419, 640, 672, 679, 698, 712, 736, 742, 760, 766, 768, 771, 791, 803, 804, 812, 823, 827, 862], "ζ = 1/2": [43, 45, 47, 54, 55, 58, 64, 67, 71, 72, 74, 76, 85, 86, 87, 92, 97, 98, 100, 106, 108, 110, 118, 122, 128, 129, 131, 144, 149, 157, 171, 178, 185, 187, 195, 202, 204, 208, 214, 228, 250, 256, 261, 267, 274, 313, 317, 319, 328, 335, 338, 346, 360, 361, 374, 374, 378, 390, 408, 410, 413, 416, 420, 635, 670, 679, 703, 704, 737, 740, 761, 766, 770, 771, 797, 798, 807, 815, 818, 828, 863]}, "(0, 0, ζ)": {"ζ = 0": [0, 0, 0, 52, 61, 61, 68, 68, 70, 79, 79, 83, 91, 92, 96, 96, 100, 100, 102, 102, 103, 114, 114, 115, 126, 137, 143, 155, 155, 166, 166, 173, 173, 178, 188, 204, 204, 212, 212, 239, 251, 251, 269, 280, 280, 313, 313, 316, 320, 320, 339, 352, 358, 358, 358, 358, 394, 400, 400, 403, 403, 413, 435, 662, 662, 680, 680, 686, 736, 759, 759, 764, 764, 767, 798, 798, 806, 826, 826, 833, 861], "ζ = 3/4*": [40, 40, 45, 54, 54, 60, 65, 65, 67, 70, 70, 82, 84, 84, 85, 92, 97, 97, 107, 109, 109, 115, 115, 120, 132, 138, 138, 149, 152, 152, 154, 183, 183, 184, 198, 198, 205, 208, 208, 244, 247, 247, 262, 273, 273, 314, 320, 320, 327, 327, 339, 349, 354, 354, 372, 372, 383, 398, 398, 410, 414, 414, 427, 651, 651, 691, 691, 698, 739, 739, 757, 766, 770, 770, 799, 799, 807, 820, 820, 826, 865], "ζ = 3/2": [42, 42, 52, 60, 60, 61, 61, 67, 72, 72, 72, 73, 73, 81, 94, 94, 94, 94, 100, 108, 110, 112, 119, 119, 121, 121, 145, 145, 148, 154, 175, 178, 178, 191, 195, 201, 201, 205, 205, 242, 242, 247, 255, 272, 272, 327, 327, 328, 328, 329, 329, 345, 367, 367, 375, 375, 379, 395, 395, 407, 414, 414, 418, 641, 641, 694, 694, 712, 749, 749, 756, 756, 763, 783, 802, 802, 807, 816, 816, 819, 862]}}, "density_of_states": {"bin_width_cm-1": 50, "percent_of_modes": [4, 18, 13, 8, 8, 5, 8, 8, 6, 0, 0, 0, 1, 4, 4, 7, 6, 1]}, "mean_frequency_cm-1": 325, "mean_frequency_by_element_cm-1": {"Rb": 78, "Zr": 221, "I": 192, "O": 402}, "debye_temperature_of_the_mean_frequency_K": 623, "widest_gap_cm-1": 200, "branch_groups": [{"branches": 45, "range_cm-1": [0, 297], "kinetic_energy_percent": {"O": 49, "I": 32, "Rb": 13}}, {"branches": 18, "range_cm-1": [309, 435], "kinetic_energy_percent": {"O": 86, "I": 10}}, {"branches": 17, "range_cm-1": [635, 833], "kinetic_energy_percent": {"O": 90}}, {"branches": 1, "range_cm-1": [861, 865], "kinetic_energy_percent": {"O": 95}}], "zero_point_energy_meV_per_atom": 60.4, "vibrational_free_energy_meV_per_atom": {"50 K": 60, "100 K": 57, "200 K": 42, "298 K": 19, "600 K": -88, "1000 K": -285}, "vibrational_entropy_J_per_K_mol_atoms": {"50 K": 3.4, "100 K": 9.1, "200 K": 18.7, "298 K": 25.9, "600 K": 41.0, "1000 K": 53.2}, "isochoric_heat_capacity_J_per_K_mol_atoms": {"50 K": 5.8, "100 K": 10.9, "200 K": 16.6, "298 K": 19.6, "600 K": 23.1, "1000 K": 24.2}, "isochoric_specific_heat_at_298_K_J_per_g_K": 0.403, "mean_on_site_force_constant_N_per_m": {"Rb": 34, "Zr": 342, "I": 598, "O": 213}, "rms_displacement_along_one_axis_at_298_K_Å": {"Rb": 0.138, "Zr": 0.096, "I": 0.102, "O": 0.136}, "rms_displacement_along_one_axis_at_0_K_Å": {"Rb": 0.053, "Zr": 0.037, "I": 0.037, "O": 0.068}, "rms_displacement_by_axis_at_298_K_Å": {"Rb": {"c": 0.134, "perpendicular to c": 0.139}, "Zr": {"c": 0.098, "perpendicular to c": 0.095}, "I": {"c": 0.103, "perpendicular to c": 0.101}, "O": {"c": 0.134, "perpendicular to c": 0.137}}}, "ground_state": {"method": "r²SCAN", "program": "dft", "energy_above_hull_meV_per_atom": 0, "magnetic_order": "none"}, "notes_on_the_results": {"notes": ["The optical frequencies at Γ are without the shift of the longitudinal modes, which takes none above the highest.", "The zone's boundary is listed only where a wave doubles the cell. The softest mode there has 55% of its kinetic energy on I and 40% on O. O moves furthest."]}, "run_times": {"this_property": ["r²SCAN single point (27 atoms, 24 k-points): 17 s on 4 vCPUs (AMD EPYC).", "r²SCAN single point, 127 runs: from 8 s (27 atoms, 24 k-points) to 27 s (54 atoms, 12 k-points) on 16 vCPUs (AMD EPYC), summing to 36 min.", "r²SCAN DFPT permittivity and Born charges with their ground state (27 atoms, 3×3×3 k-mesh, further k-points of its own for the field's response): 17 s on 16 vCPUs (AMD EPYC).", "phonopy, phonon spectrum and thermal properties from given force constants (27 atoms): 5 s on 4 vCPUs (AMD EPYC).", "phonopy, phonon density of states from given force constants (27 atoms): 3 s on 4 vCPUs (AMD EPYC).", "phonopy, phonon dispersion from given force constants (27 atoms): 2 s on 4 vCPUs (AMD EPYC).", "Together these used 9.8 vCPU-hours."]}}